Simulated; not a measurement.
{"material": "amorphous SiO₂/largely crystalline HfO₂ with an oxide layer of 75% V and 25% Sc", "family": "dipole layers between amorphous silica and largely crystalline hafnia", "design": {"dopant": "V", "codopant": "Sc", "share": 25}, "added_cations_1e14_per_cm2": {"Sc": 1.81, "V": 5.44}, "method": "Learned potentials made this structure. NEP89 quenched the two films, and PET-MAD relaxed them, and then, with every mass set to 25 u, melted the middle of the stack at 5000 K, held it at 3200 K for 4.5 ps, cooled it to 1400 K in 9 ps and then to 100 K, and relaxed it. r²SCAN at 500 eV (PAW, Γ point, dipole correction) then relaxed it for up to 12 steps, towards 0.12 eV/Å. Atoms tagged 0 stayed where the potentials put them, and those tagged 2 moved as one body. The undoped stacks' and crystalline oxides' values were calculated beforehand in the DFT code, with the same PAW files. A threshold shift is the vacuum step of a blank, which is the same stack with a layer of HfO₂, less this stack's.", "check_against_measurements": "This method missed its check: for six elements, differences between mean shifts were 0.32 V off, where 0.25 was allowed and predicting no change gives 0.44. That supports a large change's direction, and not its size. The other quantities are unchecked. Measured with Sc alone, in other stacks: −0.05 V for a whole film of its oxide, with fixed charge taken out (Adachi et al., ECS Transactions 11(4), 157, 2007). No measured shift was compared for V.", "limits": "There is no silicon channel, gate metal or fixed charge, and the layer was put at the interface by hand. The potentials have no explicit long-range electrostatics. PET-MAD's energies favour large dipoles more than r²SCAN's do, so it probably exaggerates differences between layers. The slab's free faces can set its gap. The melt's height is fixed by an assumed volume for each oxide, which the added thickness mostly repeats.", "note": "This is one small glass. Its step scatters from glass to glass by 0.6 to 1.2 V, depending on the layer, so only the mean of many is a prediction. A state's shares are as the DFT code divides it among the atoms, and another division would give other shares.", "zero_of_the_shifts": "The blank only adds HfO₂ to HfO₂, which should shift nothing, yet its vacuum step lies 0.26 ± 0.05 V from that of the stack with no layer, for an unknown cause. So the zero of these shifts is unsure by about that much, and those from the blank were mostly more negative than the measured ones. This layer's mean shift is negative from the blank and positive from the stack with no layer, so the calculation doesn't show which way it moves a threshold.", "threshold_shift_of_all_cells_V": {"mean": -0.127, "standard_error": 0.072, "cells": 121, "mean_from_the_stack_with_no_layer": 0.141}, "r2SCAN": {"vacuum_step_hafnia_less_silica_eV": -0.406, "slab_gap_eV": 1.145, "highest_filled_state_shares": {"Si": 0.0, "O": 0.94, "Hf": 0.05, "V": 0.0, "Sc": 0.0}, "lowest_empty_state_shares": {"Si": 0.02, "O": 0.25, "Hf": 0.0, "V": 0.73, "Sc": 0.0}, "threshold_shift_V": -1.389, "largest_force_left_eV_per_angstrom": 0.414, "dopants": {"Sc": {"effective_coordination_number": 4.55, "oxygen_bond_angstrom": 2.032, "share_of_its_oxygens_on_Si": 0.44, "share_of_its_oxygens_on_Hf": 0.22}, "V": {"effective_coordination_number": 3.9, "oxygen_bond_angstrom": 1.714, "share_of_its_oxygens_on_Si": 0.38, "share_of_its_oxygens_on_Hf": 0.42}}, "Si_O_Si_bridges": 42, "oxygens_on_one_Si": 13, "O_O_bonds": 0}, "structure_from_the_learned_potentials": {"cell_angstrom": [10.5, 10.5, 30.0], "elements": "Si O O Si O O Si O O O O O O O O O O O Si Si O Si O O O O Si Si O O Si O O Si Si O Si O Si Si O O O O Si Si O O O O O O O Si Si O O O Si Si Si O O Si O O O Si O O O Si O O O O Hf O O O O Hf O O O O Hf O O O O O O Hf O Hf O O Hf O O O O Hf Hf Hf Hf Hf O Hf Hf Hf Hf O Hf Hf Hf O Hf O O O O Hf O Hf O O O O O O O O O O Hf O O Hf O Hf O O O O V O O O O O O V O O Sc V V O O Sc O O V O V O O O", "tags": "00100110100011011001000010011011101100100111100001101101110010010111010111121121111211222212122221221222112121112122112211122111221212221122211211111111111111111111111111", "positions_angstrom": [[9.808, 4.388, 6.14], [6.827, 3.411, 7.934], [10.345, 5.501, 10.145], [0.954, 9.727, 6.588], [6.502, 7.398, 5.592], [5.034, 6.676, 9.891], [2.945, 4.491, 9.292], [2.878, 5.903, 8.496], [8.48, 7.823, 9.862], [0.759, 0.532, 5.602], [5.803, 4.938, 6.144], [9.678, 7.114, 7.596], [3.118, 5.286, 13.705], [0.04, 1.277, 11.803], [9.866, 4.404, 7.755], [3.136, 8.384, 9.384], [2.842, 5.367, 20.986], [4.779, 7.23, 7.429], [6.358, 0.833, 6.576], [9.349, 1.706, 10.788], [8.28, 4.0, 5.746], [10.03, 7.358, 6.032], [0.396, 3.266, 5.647], [7.738, 0.859, 7.474], [6.234, 4.309, 10.324], [0.888, 8.255, 5.906], [6.811, 3.658, 6.338], [10.274, 5.825, 11.745], [1.872, 9.674, 11.412], [4.859, 0.7, 7.292], [0.007, 4.181, 9.2], [4.477, 9.904, 11.008], [8.163, 8.006, 15.755], [3.263, 0.778, 7.726], [5.787, 3.255, 9.182], [2.973, 4.859, 10.867], [3.914, 7.117, 8.772], [10.159, 9.804, 7.61], [3.789, 1.476, 13.27], [6.037, 6.415, 6.787], [4.265, 3.652, 8.753], [8.052, 2.122, 11.712], [5.688, 1.74, 9.841], [1.555, 3.726, 9.023], [2.891, 5.91, 12.153], [0.844, 1.93, 6.452], [7.196, 6.24, 7.946], [6.655, 10.052, 5.594], [10.175, 5.834, 5.466], [1.287, 2.673, 18.781], [9.722, 3.042, 10.016], [2.39, 1.992, 7.015], [9.51, 7.205, 12.099], [4.372, 0.973, 10.455], [7.415, 8.677, 5.989], [7.104, 1.726, 16.366], [8.371, 2.868, 14.301], [3.221, 0.926, 9.323], [9.21, 0.554, 8.121], [8.287, 7.394, 8.364], [8.112, 7.683, 11.425], [6.299, 2.237, 5.731], [8.869, 8.301, 5.344], [3.202, 8.836, 10.944], [10.222, 1.77, 7.652], [7.14, 6.388, 11.519], [3.809, 1.861, 11.682], [5.803, 5.741, 10.951], [7.6, 8.695, 7.631], [9.045, 0.532, 9.734], [2.43, 9.941, 7.256], [8.17, 1.516, 15.202], [8.271, 5.166, 19.02], [3.957, 5.949, 18.711], [6.32, 5.753, 20.978], [6.345, 9.016, 24.644], [9.941, 4.226, 19.053], [9.865, 0.275, 21.042], [2.847, 9.019, 24.646], [9.912, 5.468, 20.998], [9.294, 4.626, 12.402], [7.01, 0.502, 17.983], [3.097, 4.161, 17.101], [4.592, 6.613, 22.642], [2.398, 7.071, 16.464], [8.548, 2.071, 18.624], [4.59, 2.616, 24.218], [9.844, 6.577, 24.603], [1.094, 9.338, 22.833], [2.844, 3.764, 24.656], [1.102, 5.398, 19.018], [6.341, 1.323, 24.589], [10.052, 3.582, 17.182], [2.844, 10.453, 23.113], [1.086, 1.368, 22.633], [6.346, 10.454, 23.116], [4.59, 1.363, 22.632], [6.433, 3.976, 12.997], [9.845, 10.458, 23.119], [9.845, 9.021, 24.651], [5.678, 8.203, 14.709], [4.595, 9.336, 22.827], [8.094, 1.367, 22.637], [4.596, 7.87, 24.223], [1.163, 1.443, 20.459], [8.323, 1.779, 20.635], [1.091, 2.616, 24.223], [2.763, 4.147, 19.075], [6.339, 3.764, 24.646], [1.063, 6.821, 20.506], [10.214, 1.675, 17.514], [9.45, 9.362, 19.445], [8.097, 7.87, 24.223], [5.296, 8.406, 20.07], [6.342, 5.204, 23.122], [2.842, 5.205, 23.128], [8.167, 6.551, 20.406], [6.404, 2.46, 20.886], [1.094, 7.872, 24.228], [9.842, 1.325, 24.594], [10.035, 2.838, 20.642], [5.832, 6.735, 16.98], [1.236, 5.942, 12.339], [9.844, 5.207, 23.129], [8.097, 6.616, 22.641], [3.783, 9.543, 19.653], [8.059, 7.99, 19.094], [7.848, 0.126, 14.413], [8.095, 4.09, 22.836], [8.098, 9.338, 22.83], [2.781, 7.926, 20.416], [2.844, 6.577, 24.599], [2.682, 0.081, 20.949], [2.84, 1.322, 24.584], [1.093, 4.091, 22.841], [6.347, 6.574, 24.594], [4.545, 6.631, 20.514], [0.801, 9.284, 16.141], [4.589, 4.087, 22.831], [8.092, 2.618, 24.223], [9.841, 3.767, 24.655], [3.945, 5.835, 16.739], [9.74, 1.19, 15.593], [1.09, 6.618, 22.645], [2.263, 0.923, 13.598], [0.518, 0.307, 18.864], [4.829, 2.273, 20.183], [5.036, 0.791, 19.215], [9.934, 7.986, 20.832], [8.839, 10.194, 17.458], [7.441, 8.965, 12.047], [4.085, 2.86, 14.065], [3.007, 9.366, 17.829], [1.687, 8.42, 17.263], [4.869, 3.457, 19.059], [0.63, 8.046, 18.577], [6.341, 9.644, 13.505], [8.012, 3.513, 12.783], [6.498, 8.055, 16.196], [3.218, 7.526, 11.882], [3.088, 2.61, 20.56], [9.422, 9.53, 15.484], [4.795, 5.623, 12.23], [0.091, 9.698, 13.57], [1.043, 0.112, 12.635], [7.64, 0.026, 19.88], [4.682, 4.469, 13.772], [5.216, 5.008, 15.204], [4.893, 0.418, 13.627], [6.106, 9.494, 17.096]]}, "structure_after_r2SCAN": {"cell_angstrom": [10.5, 10.5, 30.0], "elements": "Si O O Si O O Si O O O O O O O O O O O Si Si O Si O O O O Si Si O O Si O O Si Si O Si O Si Si O O O O Si Si O O O O O O O Si Si O O O Si Si Si O O Si O O O Si O O O Si O O O O Hf O O O O Hf O O O O Hf O O O O O O Hf O Hf O O Hf O O O O Hf Hf Hf Hf Hf O Hf Hf Hf Hf O Hf Hf Hf O Hf O O O O Hf O Hf O O O O O O O O O O Hf O O Hf O Hf O O O O V O O O O O O V O O Sc V V O O Sc O O V O V O O O", "tags": "00100110100011011001000010011011101100100111100001101101110010010111010111121121111211222212122221221222112121112122112211122111221212221122211211111111111111111111111111", "positions_angstrom": [[9.808, 4.388, 6.14], [6.827, 3.411, 7.934], [10.34, 5.472, 10.168], [0.954, 9.727, 6.588], [6.502, 7.398, 5.592], [5.046, 6.642, 9.877], [2.95, 4.488, 9.29], [2.878, 5.903, 8.496], [8.488, 7.844, 9.858], [0.759, 0.532, 5.602], [5.803, 4.938, 6.144], [9.678, 7.114, 7.596], [3.174, 5.19, 13.656], [0.238, 1.243, 11.796], [9.866, 4.404, 7.755], [3.156, 8.377, 9.406], [4.216, 5.598, 21.418], [4.779, 7.23, 7.429], [6.358, 0.833, 6.576], [9.469, 1.673, 10.856], [8.28, 4.0, 5.746], [10.03, 7.358, 6.032], [0.396, 3.266, 5.647], [7.738, 0.859, 7.474], [6.272, 4.294, 10.323], [0.888, 8.255, 5.906], [6.811, 3.658, 6.338], [10.334, 5.805, 11.771], [2.06, 9.695, 11.486], [4.859, 0.7, 7.292], [0.003, 4.163, 9.21], [4.606, 9.87, 10.932], [9.239, 8.103, 15.971], [3.263, 0.778, 7.726], [5.796, 3.257, 9.181], [3.019, 4.836, 10.861], [3.914, 7.117, 8.772], [10.159, 9.804, 7.61], [4.169, 1.47, 13.304], [6.037, 6.415, 6.787], [4.265, 3.652, 8.753], [8.264, 2.06, 11.917], [5.769, 1.718, 9.762], [1.556, 3.729, 9.023], [2.958, 5.882, 12.142], [0.844, 1.93, 6.452], [7.196, 6.24, 7.946], [6.655, 10.052, 5.594], [10.175, 5.834, 5.466], [2.691, 3.047, 19.446], [9.746, 3.019, 10.046], [2.39, 1.992, 7.015], [9.552, 7.175, 12.092], [4.488, 0.941, 10.426], [7.415, 8.677, 5.989], [7.862, 1.584, 16.859], [8.617, 2.866, 14.576], [3.277, 0.942, 9.333], [9.21, 0.554, 8.121], [8.287, 7.394, 8.364], [8.169, 7.71, 11.441], [6.299, 2.237, 5.731], [8.869, 8.301, 5.344], [3.337, 8.814, 10.966], [10.222, 1.77, 7.652], [7.16, 6.442, 11.507], [4.091, 1.838, 11.712], [5.86, 5.733, 10.936], [7.6, 8.695, 7.631], [9.099, 0.546, 9.753], [2.43, 9.941, 7.256], [8.794, 1.544, 15.57], [9.707, 5.315, 19.439], [5.359, 6.224, 19.128], [7.661, 5.966, 21.385], [7.702, 9.214, 25.074], [11.444, 4.454, 19.499], [11.195, 0.451, 21.448], [4.204, 9.216, 25.076], [11.323, 5.625, 21.435], [9.47, 4.578, 12.523], [8.095, 0.407, 18.501], [4.397, 4.346, 17.601], [5.948, 6.811, 23.072], [3.597, 7.349, 16.899], [9.484, 2.037, 18.938], [5.947, 2.813, 24.648], [11.2, 6.775, 25.033], [2.45, 9.535, 23.263], [4.2, 3.962, 25.086], [2.522, 5.71, 19.415], [7.698, 1.52, 25.019], [11.311, 3.628, 17.676], [4.201, 10.65, 23.542], [2.442, 1.565, 23.063], [7.702, 10.651, 23.546], [5.946, 1.56, 23.062], [6.702, 4.032, 13.111], [11.202, 10.655, 23.549], [11.202, 9.218, 25.081], [6.622, 8.442, 15.08], [5.951, 9.533, 23.257], [9.451, 1.564, 23.067], [5.952, 8.067, 24.652], [2.416, 1.656, 20.876], [9.549, 1.897, 21.016], [2.448, 2.813, 24.653], [4.183, 4.376, 19.612], [7.695, 3.962, 25.076], [2.415, 7.019, 20.979], [11.105, 1.736, 17.832], [10.717, 9.508, 19.872], [9.453, 8.067, 24.653], [6.561, 8.697, 20.468], [7.698, 5.402, 23.552], [4.199, 5.402, 23.558], [9.524, 6.668, 20.827], [7.705, 2.64, 21.396], [2.451, 8.069, 24.658], [11.198, 1.522, 25.023], [11.211, 2.988, 20.96], [7.103, 6.537, 16.934], [1.313, 5.99, 12.31], [11.2, 5.405, 23.559], [9.454, 6.813, 23.071], [4.989, 9.751, 20.002], [9.341, 8.12, 19.558], [8.526, 0.199, 14.704], [9.451, 4.287, 23.266], [9.454, 9.536, 23.26], [4.076, 8.145, 20.804], [4.201, 6.774, 25.029], [3.95, 0.3, 21.314], [4.196, 1.52, 25.014], [2.45, 4.288, 23.271], [7.704, 6.771, 25.023], [5.915, 6.906, 20.948], [1.866, 9.555, 16.396], [5.946, 4.284, 23.261], [9.448, 2.816, 24.653], [11.198, 3.964, 25.085], [5.106, 6.038, 17.166], [10.4, 1.387, 15.911], [2.446, 6.816, 23.075], [2.624, 0.94, 13.614], [1.653, 0.643, 19.19], [6.164, 2.456, 20.634], [6.304, 0.945, 19.646], [11.282, 8.168, 21.229], [9.976, 10.209, 17.849], [7.608, 9.02, 12.124], [4.418, 2.867, 14.122], [4.136, 9.708, 18.175], [2.841, 8.754, 17.556], [6.231, 3.647, 19.506], [1.853, 8.352, 18.88], [6.965, 9.859, 13.771], [8.239, 3.455, 13.016], [7.6, 8.078, 16.439], [3.345, 7.494, 11.892], [4.52, 2.833, 21.118], [10.412, 9.687, 15.868], [4.881, 5.561, 12.224], [0.52, 9.759, 13.739], [1.331, 0.192, 12.702], [8.882, 0.081, 20.4], [4.79, 4.545, 13.81], [5.343, 5.314, 15.116], [5.317, 0.436, 13.629], [7.255, 9.292, 17.63]]}, "run_times": ["melt and quench of 2 cells with the learned potential PET-MAD, 64 runs (170 atoms): 3,135 to 6,532 s each on 4 vCPUs (AMD EPYC).", "r²SCAN relaxation, 127 runs (170 atoms): 95 to 1,466 s each on 16 vCPUs (AMD EPYC, Intel Xeon).", "HSE06 single point, 4 runs (170 atoms): 606 to 835 s each on 16 vCPUs (AMD EPYC)."]}